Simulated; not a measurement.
{"subject": "A step of wet etching: the Sc–N bond of Sc(OH)₂(H₂O)–NHSc(OH)₂(H₂O), attacked in water by water, with 3 further water molecules", "context": "The cluster is a free molecule that stands for one site of ScN, with no lattice to hold it. A metal starts with at most four neighbours here, fewer than it has in many solids, and so may react far more easily than its film. Its levels include its uptake of water, which is taken to be fast, so they aren't like for like with a nonmetal's. It can take up only the case's own few waters, which it shares with any second metal, so it may still have too few. The etchant is met in rinses and every aqueous bath. Clusters and etchants are crossed systematically, so this needn't be a workable etch, and one step's rate isn't a film's etch rate.", "cluster_smiles": "[OH][Sc]([OH])(<-[OH2])[NH:2][Sc:1]([OH])([OH])<-[OH2]", "etchant_smiles": "[OH2:3]", "numbered_atoms": "1 is the centre, 2 leaves it, and 3 or an atom like it attacks. Protons on N, O, S and halogens are free to move, so the names are of the starting forms.", "total_charge": 0, "method": {"search": "A learned potential (OrbMol-v2), with a correction for the solvent that we fitted to DFT, searched at random for the complexes, intermediates and saddles, with protons passing directly or by way of the other molecules. It kept only paths on which the named etchant breaks the named bond, though a water may bind the centre too, and which leave the cluster's other bonds whole. So an attack by another of the molecules, on another bond or on a capping group may be faster. It also left out structures with a further bridge to a metal, which can be much lower. Most of that search ran on a quicker network that we taught to copy the potential, which then refined the lowest. A second search tried more of the waters on each metal, and other ways of sharing them and their protons, at the minima and saddles of the likelier paths, and a third did so again at those that then seemed to decide the barrier. DFT converged those that seemed clearly lower, and ωB97M-V chose among them. B3LYP-D4 binds each of a metal's ligands about 10 kJ/mol more weakly than ωB97M-V. That, and its liking for H₃O⁺, were then allowed for in choosing those forms, the paths and the side wells. All structures are closed shells, so no path by way of radicals, or of the solid's own electrons and holes, was searched.", "structures_and_vibrations": "B3LYP-D4 in PySCF, in a C-PCM continuum of water with SMD's radii (but at least 2 Å for metals), then converged the lowest candidates, followed each saddle downhill to both its ends by relaxations in short steps, and gave the vibrations, by differences of its forces. Its basis is def2-SVP on H to F, and def2-TZVP on heavier atoms without the main groups' f functions, with diffuse functions on N, chalcogens and halogens. Every structure, vibration and energy here is from DFT or beyond. ", "energies": "Final energies are single points by PySCF, in the def2-TZVPD basis with density fitting, in SMD's continuum of water at 25 °C, with SMD18's radii for Br and I and at least 2 Å for each metal. Elements past Kr have def2's scalar-relativistic core potentials, and there is no other relativity, no spin–orbit coupling and no counterpoise correction. The second continuum is C-PCM, with 1.2 times the van der Waals radii (1.32 Å for H, and at least 2.4 Å for metals) and no surface tensions. The values in a vacuum are on the same structures. There most ions with two or more negative charges don't bind their last electrons, which only the basis holds in. CCSD(T) is a composite estimate of its basis limit in a vacuum, with ωB97M-V's solvation energy added: Hartree–Fock in quadruple zeta, MP2's correlation extrapolated from triple and quadruple zeta (both by PySCF), and Psi4's DLPNO-CCSD(T) less its local MP2 in triple zeta, with its normal cut-offs, but for a tight one on pairs and looser ones on triples. The bases are jun-cc-pV(n+d)Z for H, B to F and Al to Cl, cc-pwCVnZ for the d block, and aug-cc-pwCVnZ less its highest diffuse shell for the heavier p block, with core potentials from Cu on. The d block's outer cores and the heavier p block's d shells are correlated, and other cores are frozen. On 14 small reactions of ours, the local approximation was 0.014 eV (0.6% of their mean size) from canonical CCSD(T) on average, and at most 0.04 eV (3%), and bound every complex a little too weakly.", "charges_and_bond_orders": "Charges, Wiberg's bond orders (both in intrinsic atomic orbitals) and frontier levels are ωB97M-V's in SMD. Atoms are numbered by their lines in that point's own structure, and angles are in degrees.", "free_energies": "A free energy adds to each method's energy the zero-point and thermal terms of a rigid rotor and harmonic oscillator, with Grimme's free-rotor entropy for soft modes, at 1 mol/L. Each state is the lowest arrangement that was found for it, with no symmetry number or entropy of conformers, so values are for one bond. Changes of conformer and of hydrogen bonds, the moves of protons away from an intermediate's centre or within the reactants' and products' complexes, and a metal's uptake of water are all taken to be fast.", "barriers_and_rates": "The barrier is the largest rise in free energy along the path, from the separate reactants, their complex, or any intermediate that is reached before that rise's top. B3LYP-D4, with estimated thermal terms, judges which minima off the path are so reached. But where such a minimum seemed deep enough to raise the barrier, and its way in lay within about 30 kJ/mol of that top, ωB97M-V at 25 °C settles it for all methods. Every method's barrier is along the path that is lowest by ωB97M-V, which needn't be its own lowest. Rates are Eyring's, with no tunnelling or recrossing. The continuum is that of pure water at 25 °C at every temperature, which is a rough stand-in for a hot or concentrated bath, and its own entropy is counted in the energy. Bringing molecules together costs a gas's entropy here, so a barrier from the separate reactants probably grows too fast with temperature, by roughly 15 kJ/mol in 100 K, and these rates give no reliable activation energy."}, "known_errors": "These calculations missed their check against measurements, in every method. On 31 measured rates of molecules in water, ωB97M-V's barriers are 13 kJ/mol (17%) off on average, which is over a hundredfold in rate. It orders 49 of 53 clearly different pairs of molecules' rates rightly, but its differences are about as far off as the measured ones are large. Against 19 etch rates of Si, Ge and their compounds, each taken as one site's barrier, it's 27 kJ/mol (30%) off, and orders only 16 of 21 clear pairs rightly, so it doesn't predict selectivities. Its 22 activation energies are 30 kJ/mol (51%) too low on average. No molecule tested an oxidation, fluoride's attack on Si, or any bond of Si or Ge but Si–O, and nothing tested HfO₂, ZrO₂, a low-k film or any III–V compound but AlN. For metals, ωB97M-V's barriers are 15 kJ/mol (29%) too low on average for eight exchanges on dissolved Al and Ga. Against nine etch rates of metals' oxides they are 44 (54%) too low, and order only 8 of 14 clear pairs rightly. In our own tests, three new searches in place of the one, with an earlier and less thorough way of following them up, moved 102 barriers by 4 kJ/mol (6%) on average, 13 of them by over 10, and by at most 26. Converging and vibrating the structures again in a triple-zeta basis on every atom moved 21 smaller cases' barriers by 1.2 kJ/mol (1.4%) on average, and by at most 4. The forces leave out the grid's response. Adding it, on a finer grid, moved 34 structures' free energies by 0.3 kJ/mol on average (0.4% of a typical barrier), and by at most 3.", "separate_reactants": {"about": "The zero of every level is the cluster alone at 1 mol/L, and the etchant together with its waters at 13.8 mol/L, which is pure water's 55.3 shared among such clusters, each in the continuum. The cluster's form has NH₂(Sc)(Sc) and OH(Sc) in place of the named form's NH(Sc)(Sc) and OH₂(Sc), since none was found that is clearly lower by ωB97M-V. Its metal has taken up no more water there, so the other levels include any that it then binds.", "cluster": {"centre": "Sc6", "centre's_charge": 1.43, "centre's_neighbours": [{"atoms": "Sc6–N5", "group": "NH₂(Sc), which leaves", "length_ang": 2.185, "bond_order": 0.46, "charge": -1.04, "hydrogen_bonds_accepted": 0}, {"atoms": "Sc6–O7", "group": "OH", "length_ang": 1.953, "bond_order": 0.78, "charge": -0.93, "hydrogen_bonds_accepted": 0, "angle_from_the_leaving_atom": 105}, {"atoms": "Sc6–O8", "group": "OH", "length_ang": 2.018, "bond_order": 0.6, "charge": -0.88, "hydrogen_bonds_accepted": 1, "angle_from_the_leaving_atom": 102}, {"atoms": "Sc6–O9", "group": "OH", "length_ang": 1.95, "bond_order": 0.81, "charge": -0.91, "hydrogen_bonds_accepted": 0, "angle_from_the_leaving_atom": 110}], "highest_filled_eV": -10.562, "lowest_empty_eV": 0.489}, "etchant_with_its_waters": {"molecules": "4 H₂O", "highest_filled_eV": -11.552}}, "mechanism": "hydrolysis, in which the metal's uptake of water isn't counted as a step of its own", "lowest_path_found": [{"point": "the reactants' complex", "molecules": "Sc₂H₁₅NO₉ + H₂O", "free_energy_at_25_C_kJ_per_mol": {"ωB97M-V": -69.1, "PBE0-D3(BJ)": -51.9, "r²SCAN-D4": -68.8, "LC-ωPBE-D3(BJ)": -59.0, "ωB97M-V in C-PCM": -89.3}, "energy_without_thermal_terms_by_ωB97M-V_kJ_per_mol": -143.1, "centre": "Sc6", "centre's_charge": 1.34, "centre's_neighbours": [{"atoms": "Sc6–N5", "group": "NH₂(Sc), which leaves", "length_ang": 2.209, "bond_order": 0.46, "charge": -1.01, "hydrogen_bonds_accepted": 0}, {"atoms": "Sc6–O7", "group": "OH₂", "length_ang": 2.281, "bond_order": 0.28, "charge": -0.73, "hydrogen_bonds_accepted": 0, "angle_from_the_leaving_atom": 86}, {"atoms": "Sc6–O8", "group": "OH", "length_ang": 1.975, "bond_order": 0.78, "charge": -0.91, "hydrogen_bonds_accepted": 0, "angle_from_the_leaving_atom": 101}, {"atoms": "Sc6–O9", "group": "OH", "length_ang": 2.022, "bond_order": 0.63, "charge": -0.88, "hydrogen_bonds_accepted": 1, "angle_from_the_leaving_atom": 90}, {"atoms": "Sc6–O11", "group": "OH₂", "length_ang": 2.253, "bond_order": 0.29, "charge": -0.76, "hydrogen_bonds_accepted": 0, "angle_from_the_leaving_atom": 92}, {"atoms": "Sc6–O13", "group": "OH₂", "length_ang": 2.281, "bond_order": 0.28, "charge": -0.7, "hydrogen_bonds_accepted": 0, "angle_from_the_leaving_atom": 168}]}, {"point": "saddle 1", "what": "Between the two ends of its descents, Sc6–N5 breaks and H21 moves from O9 to N5.", "unstable_mode_per_cm": "141i", "that_mode_mostly_changes": ["N5–Sc6", "N5–H21"], "free_energy_at_25_C_kJ_per_mol": {"ωB97M-V": -12.3, "PBE0-D3(BJ)": -5.5, "r²SCAN-D4": -24.7, "LC-ωPBE-D3(BJ)": -6.4, "ωB97M-V in C-PCM": -30.2}, "energy_without_thermal_terms_by_ωB97M-V_kJ_per_mol": -92.4, "centre": "Sc6", "centre's_charge": 1.36, "centre's_neighbours": [{"atoms": "Sc6–N5", "group": "NH₂(Sc), which leaves", "length_ang": 2.854, "bond_order": 0.13, "charge": -1.02, "hydrogen_bonds_accepted": 1}, {"atoms": "Sc6–O7", "group": "OH", "length_ang": 2.087, "bond_order": 0.48, "charge": -0.87, "hydrogen_bonds_accepted": 2, "angle_from_the_leaving_atom": 77}, {"atoms": "Sc6–O8", "group": "OH", "length_ang": 1.946, "bond_order": 0.85, "charge": -0.89, "hydrogen_bonds_accepted": 0, "angle_from_the_leaving_atom": 158}, {"atoms": "Sc6–O9", "group": "OH₂", "length_ang": 2.218, "bond_order": 0.31, "charge": -0.76, "hydrogen_bonds_accepted": 0, "angle_from_the_leaving_atom": 61}, {"atoms": "Sc6–O10", "group": "OH", "length_ang": 2.048, "bond_order": 0.57, "charge": -0.88, "hydrogen_bonds_accepted": 1, "angle_from_the_leaving_atom": 74}, {"atoms": "Sc6–O13", "group": "OH₂", "length_ang": 2.2, "bond_order": 0.34, "charge": -0.75, "hydrogen_bonds_accepted": 0, "angle_from_the_leaving_atom": 104}], "other_changing_bonds": [{"atoms": "N5–H21", "length_ang": 1.63, "bond_order": 0.19}, {"atoms": "O9–H21", "length_ang": 1.037, "bond_order": 0.63}]}, {"point": "the products' complex", "molecules": "ScH₉O₆ + ScH₈NO₄", "free_energy_at_25_C_kJ_per_mol": {"ωB97M-V": -128.2, "PBE0-D3(BJ)": -109.0, "r²SCAN-D4": -128.5, "LC-ωPBE-D3(BJ)": -120.9, "ωB97M-V in C-PCM": -147.8}, "energy_without_thermal_terms_by_ωB97M-V_kJ_per_mol": -183.9, "centre": "Sc6", "centre's_charge": 1.32, "centre's_neighbours": [{"atoms": "Sc6–N5", "group": "NH₃(Sc), which leaves", "length_ang": 6.204, "bond_order": 0, "charge": -0.81, "hydrogen_bonds_accepted": 0}, {"atoms": "Sc6–O7", "group": "OH₂", "length_ang": 2.321, "bond_order": 0.25, "charge": -0.72, "hydrogen_bonds_accepted": 0}, {"atoms": "Sc6–O8", "group": "OH", "length_ang": 2.001, "bond_order": 0.71, "charge": -0.95, "hydrogen_bonds_accepted": 0}, {"atoms": "Sc6–O9", "group": "OH", "length_ang": 2.056, "bond_order": 0.56, "charge": -0.87, "hydrogen_bonds_accepted": 1}, {"atoms": "Sc6–O10", "group": "OH", "length_ang": 2.005, "bond_order": 0.7, "charge": -0.96, "hydrogen_bonds_accepted": 0}, {"atoms": "Sc6–O11", "group": "OH₂", "length_ang": 2.243, "bond_order": 0.29, "charge": -0.75, "hydrogen_bonds_accepted": 0}, {"atoms": "Sc6–O13", "group": "OH₂", "length_ang": 2.251, "bond_order": 0.29, "charge": -0.75, "hydrogen_bonds_accepted": 0}]}], "barrier": {"at_25_C_kJ_per_mol": {"ωB97M-V": 56.9, "PBE0-D3(BJ)": 46.4, "r²SCAN-D4": 44.0, "LC-ωPBE-D3(BJ)": 52.7, "ωB97M-V in C-PCM": 59.1}, "range_over_the_methods_kJ_per_mol": 15.1, "that_range_as_percent_of_ωB97M-V's_barrier": 27, "by_ωB97M-V_it_runs": "from the reactants' complex to saddle 1", "its_parts_by_ωB97M-V_kJ_per_mol": {"energy_in_a_vacuum": 16.4, "the_continuum": 34.3, "zero_point_energy": -0.2, "thermal_enthalpy": -6.3, "minus_T_times_entropy": 12.8}, "the_same_rise_by_the_structures'_B3LYP-D4_kJ_per_mol": 52.7}, "rates": [{"celsius": 25, "barrier_by_ωB97M-V_kJ_per_mol": 56.9, "log10_of_the_rate_per_second_in_pure_water": {"ωB97M-V": 2.8, "PBE0-D3(BJ)": 4.7, "r²SCAN-D4": 5.1, "LC-ωPBE-D3(BJ)": 3.6, "ωB97M-V in C-PCM": 2.4}}, {"celsius": 80, "barrier_by_ωB97M-V_kJ_per_mol": 59.1, "log10_of_the_rate_per_second_in_pure_water": {"ωB97M-V": 4.1, "PBE0-D3(BJ)": 5.7, "r²SCAN-D4": 6.0, "LC-ωPBE-D3(BJ)": 4.8, "ωB97M-V in C-PCM": 3.8}}, {"celsius": 160, "barrier_by_ωB97M-V_kJ_per_mol": 62.6, "log10_of_the_rate_per_second_in_pure_water": {"ωB97M-V": 5.4, "PBE0-D3(BJ)": 6.7, "r²SCAN-D4": 7.0, "LC-ωPBE-D3(BJ)": 5.9, "ωB97M-V in C-PCM": 5.1}}], "net_reaction": {"about": "That bond's reaction with the neutral reagent, between separate molecules in the continuum with no explicit water, each at 1 mol/L but for water, which is pure. The form of [OH][Sc]([OH])(<-[OH2])[NH][Sc]([OH])([OH])<-[OH2] that is used has NH₂(Sc)(Sc) and OH(Sc) in place of the named form's NH(Sc)(Sc) and OH₂(Sc), since none was found that is clearly lower by ωB97M-V. The form of [NH2][Sc]([OH])([OH])<-[OH2] that is used has NH₃(Sc) and OH(Sc) in place of the named form's NH₂(Sc) and OH₂(Sc), since none was found that is clearly lower by ωB97M-V. Against eight measured equilibria, ωB97M-V's net reactions are 28 kJ/mol (109%) too favourable for the four in which HF replaces a borate's OH, and 6 (47%) off on average for the rest.", "smiles": "O + [OH][Sc]([OH])(<-[OH2])[NH][Sc]([OH])([OH])<-[OH2] >> [NH2][Sc]([OH])([OH])<-[OH2] + [OH][Sc]([OH])([OH])<-[OH2]", "free_energy_at_25_C_kJ_per_mol": {"ωB97M-V": -48.1, "PBE0-D3(BJ)": -40.7, "r²SCAN-D4": -45.8, "LC-ωPBE-D3(BJ)": -44.9, "CCSD(T)": -46.0, "ωB97M-V in C-PCM": -45.6}, "energy_without_thermal_terms_by_ωB97M-V_kJ_per_mol": -24.0}, "starts_in_the_search": 11246, "series": ["M(OH)₂(H₂O)–NHM(OH)₂(H₂O), in which what changes is the element M", "Sc(OH)₂(H₂O)–NHSc(OH)₂(H₂O) with each etchant"], "structures_ang": {"the separate cluster": ["O 0.676 -2.477 -1.333", "Sc -0.095 -1.773 0.285", "O -0.111 -2.988 1.796", "O -2.043 -0.980 -0.039", "N 0.978 0.025 0.777", "Sc 0.235 1.814 -0.232", "O 0.861 1.651 -2.075", "O -1.761 1.523 -0.193", "O 0.796 3.400 0.752", "H 1.103 -3.301 -1.598", "H 0.309 -3.852 1.901", "H -2.039 0.060 -0.121", "H -2.617 -1.335 -0.735", "H 1.970 -0.083 0.538", "H 1.646 2.041 -2.483", "H -2.345 2.032 0.388", "H 0.958 0.181 1.791", "H 1.479 4.062 0.579"], "the reactants' complex": ["O -0.780 2.170 1.882", "Sc 0.996 1.769 0.962", "O 1.435 0.251 2.243", "O 1.813 3.577 1.010", "N 0.016 1.104 -0.879", "Sc -0.105 -1.087 -1.137", "O -2.350 -0.855 -0.814", "O -0.420 -1.219 -3.082", "O 1.911 -1.220 -1.069", "O -2.407 0.136 1.666", "O -0.208 -1.424 1.088", "O 2.848 1.017 -0.145", "O -0.472 -3.335 -1.011", "H -1.240 3.001 1.698", "H 2.347 -0.066 2.313", "H 3.147 1.577 -0.878", "H -1.027 -3.757 -1.686", "H -0.921 1.508 -0.955", "H -2.555 -0.427 0.059", "H -1.226 -1.509 -3.531", "H -3.111 0.170 2.328", "H 2.423 -1.692 -1.740", "H -1.834 0.966 1.787", "H -2.815 -0.337 -1.489", "H 0.498 -0.886 1.573", "H -1.046 -1.079 1.469", "H 0.532 1.460 -1.689", "H 2.589 0.125 -0.559", "H 2.724 3.765 0.746", "H -0.760 -3.702 -0.160"], "saddle 1": ["O -0.182 3.380 2.320", "Sc -0.192 1.900 1.053", "O -2.006 1.625 0.177", "O 0.520 2.772 -0.830", "N 1.638 0.767 0.780", "Sc 0.533 -1.083 -1.091", "O 0.019 -1.906 0.757", "O 0.505 -2.498 -2.426", "O 2.648 -1.315 -0.466", "O 0.891 0.629 -2.158", "O -2.530 -2.618 0.485", "O -0.678 0.107 2.228", "O -1.605 -0.571 -1.154", "H 0.559 3.714 2.845", "H -2.344 2.325 -0.400", "H -1.605 -0.003 2.487", "H -1.822 0.301 -0.674", "H 2.344 1.462 0.514", "H 0.680 -2.444 1.214", "H 0.535 -3.449 -2.250", "H 2.463 -0.455 0.084", "H 3.315 -1.089 -1.133", "H -2.621 -3.479 0.050", "H 0.560 0.662 -3.067", "H 0.675 1.960 -1.456", "H -1.554 -2.516 0.671", "H 1.906 0.456 1.721", "H -0.419 -0.737 1.706", "H -0.095 3.364 -1.289", "H -2.138 -1.263 -0.698"], "the products' complex": ["O 2.360 0.688 3.538", "Sc 1.206 0.048 2.072", "O -0.795 0.275 2.101", "O 1.352 1.910 0.965", "N 0.960 -1.974 3.174", "Sc -1.080 0.707 -2.036", "O -1.706 -1.333 -2.949", "O -2.957 1.385 -2.164", "O -0.326 2.220 -0.866", "O -0.435 1.221 -3.863", "O -1.635 -0.496 -0.226", "O 1.942 -0.965 0.492", "O 0.914 -0.307 -1.782", "H 2.804 0.162 4.216", "H -1.354 -0.016 2.834", "H 2.196 -1.898 0.525", "H 1.327 -0.578 -0.890", "H 0.367 -2.629 2.657", "H -1.243 -1.566 -3.770", "H -3.311 1.782 -2.971", "H 0.529 -1.860 4.096", "H -0.932 2.936 -0.630", "H -2.540 -0.834 -0.158", "H -1.036 1.586 -4.526", "H 0.661 2.064 0.186", "H -1.362 -0.194 0.707", "H 1.852 -2.451 3.331", "H -1.617 -2.111 -2.375", "H 2.218 2.197 0.640", "H 1.639 0.031 -2.327"]}, "run_times": ["search by a learned potential (OrbMol-v2) plus a model of solvation (30 atoms): 695 s on 32 vCPUs (AMD EPYC).", "convergence of saddles, with the descents to their ends, by B3LYP-D4 in C-PCM water, in PySCF, 2 runs (30 atoms): 812 to 822 s each on 16 vCPUs (AMD EPYC, Intel Xeon).", "relaxation of the lowest candidates by B3LYP-D4 in C-PCM water, in PySCF, 3 runs (30 atoms): 439 to 873 s each on 16 vCPUs (AMD EPYC).", "search by a learned potential (OrbMol-v2) plus a model of solvation, 10 runs (11 to 30 atoms): 44 to 807 s each on 16 vCPUs (AMD EPYC, Intel Xeon).", "vibrations by B3LYP-D4 in C-PCM water, in PySCF, 3 runs (30 atoms): 796 to 982 s each on 32 vCPUs (AMD EPYC, Intel Xeon).", "def2-TZVPD single points in PySCF, in four functionals in SMD water, and in ωB97M-V also in C-PCM and a vacuum, 5 runs (30 atoms): 908 to 1,438 s each on 8 vCPUs (AMD EPYC, Intel Xeon).", "relaxation of the lowest candidates by B3LYP-D4 in C-PCM water, in PySCF (18 atoms): 319 s on 8 vCPUs (AMD EPYC).", "vibrations by B3LYP-D4 in C-PCM water, in PySCF (18 atoms): 409 s on 16 vCPUs (AMD EPYC).", "relaxation of the lowest candidates by B3LYP-D4 in C-PCM water, in PySCF, 4 runs (3 to 12 atoms): 17 to 139 s each on 4 vCPUs (AMD EPYC).", "vibrations by B3LYP-D4 in C-PCM water, in PySCF, 4 runs (3 to 12 atoms): 7 to 235 s each on 4 vCPUs (AMD EPYC, Intel Xeon).", "search by a learned potential (OrbMol-v2) plus a model of solvation, 2 runs (3 to 10 atoms): 10 to 258 s each on 4 vCPUs (AMD EPYC).", "def2-TZVPD single points in PySCF, in four functionals in SMD water, and in ωB97M-V also in C-PCM and a vacuum, 5 runs (3 to 18 atoms): 18 to 588 s each on 4 vCPUs (AMD EPYC)."]}